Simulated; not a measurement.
{"formula": "AgCd2GaTe4", "space_group": "I-42m", "property": "surface energy and band edges", "of": {"face": "(1 1 0)", "terminations": ["Te, with 2 Cd at 0.09 Å beneath it as cut", "AgGaTe2, with Te at 2.18 Å beneath it as cut"]}, "method": {"name": "r²SCAN+rVV10 on a slab, with HSE06 for the band edges that are marked so", "program": "dft", "known_error": "In our tests on ten faces, ionisation energies were on average 0.4 eV off in HSE06 and 0.8 in r²SCAN, and up to 1.1 and 1.7 too low (MgO), and seven faces' affinities 0.3 and 0.4 eV off on average, and up to 0.9 and 1.2; the surface energy is untested."}, "notes": ["The cut breaks 3.5 Cd–Te (2.81 Å), 1.8 Ag–Te (2.79 Å) and 1.8 Ga–Te (2.63 Å) bonds per nm², for the two new faces together.", "The slab's two sides differ, so its energy and stress are their means, and any pair of numbers is in the order of the terminations.", "The slab is bare and stoichiometric. A learned potential (PET-OMat) chose its cut and starting positions, from which r²SCAN+rVV10 relaxed it, with its middle held. A reconstruction may have been missed.", "The remaining notes are on the crystal's structure and ground state.", "r²SCAN+rVV10 puts Cu's and Ag's filled d levels too high, so such a compound's gap is typically 0.6 to 1.1 eV too narrow, and can close.", "With spin–orbit coupling a gap in r²SCAN+rVV10 is usually too narrow, so it needn't be nearer the real one than the gap without."], "structure": {"cell": {"a": 6.424, "c": 12.54}, "sites": [["Ag", "2a", 0, 0, 0], ["Cd", "4d", 0, 0.5, 0.25], ["Ga", "2b", 0, 0, 0.5], ["Te", "8i", 0.2396, 0.2396, 0.3823]], "relaxed_in": "r²SCAN+rVV10", "starting_structure": "a guess, made by putting other elements into another crystal's structure, and relaxing or resizing it with learned potentials", "slab": {"atoms": 40, "thickness_A": 22.7, "surface_cell": {"a": 7.74, "b": 7.74, "gamma": 108.2}}}, "values": {"mean_surface_energy_J_per_m2": 0.39, "ionisation_energy_eV": [5.36, 5.32], "electron_affinity_eV": [4.4, 4.36], "ionisation_energy_hse06_eV": [5.62, 5.57], "electron_affinity_hse06_eV": [4.21, 4.16], "mean_tensile_surface_stress_averaged_over_directions_N_per_m": 0.5, "outer_atoms_move_out_from_slab_middle_A": [{"Te": 0.43}, {"Ga": -0.58, "Te": 0.24, "Ag": -0.61}]}, "ground_state": {"method": "r²SCAN+rVV10", "program": "dft", "energy_above_hull_meV_per_atom": 6, "magnetic_order": "none"}, "notes_on_the_results": {"notes": ["The values leave out spin–orbit coupling, which takes the crystal's gap from 0.96 to 0.76 eV, and can move both band edges."]}, "run_times": {"this_property": ["The learned potential PET-OMat, first guess at the structure, which DFT may not use (8 atoms): 7 s on 4 vCPUs (Intel Xeon).", "The learned potential PET-OMat, screening and relaxations of candidate slabs, 3 runs (at most 128 atoms): from 41 s (1 face) to 3.1 min (13 faces) on 16 vCPUs, summing to 4.6 min.", "r²SCAN+rVV10 single point, 8 runs (cell with vacuum): from 20 s (24 atoms, 9 k-points) to 1.8 min (64 atoms, 10 k-points) on 16 vCPUs, summing to 6.3 min.", "r²SCAN+rVV10 single point, 5 runs: from 24 s (8 atoms, 128 k-points) to 68 s (16 atoms, 60 k-points) on 4 vCPUs (AMD EPYC), summing to 3.2 min.", "r²SCAN+rVV10 relaxation in a fixed cell, 6 runs (cell with vacuum): from 31 s (16 atoms, 16 k-points, 5 steps) to 4.2 min (64 atoms, 8 k-points, 7 steps) on 16 vCPUs (AMD EPYC), summing to 9.7 min.", "r²SCAN+rVV10 single point with band energies, 3 runs (cell with vacuum): from 35 s (24 atoms, 25 k-points, bands at 16 k-points) to 3.8 min (64 atoms, 10 k-points, bands at 14 k-points) on 16 vCPUs (AMD EPYC), summing to 6.3 min.", "r²SCAN+rVV10 single point with band energies (8 atoms, 75 k-points, bands at 1 k-point): 13 s on 4 vCPUs (AMD EPYC).", "HSE06 single point with band energies (8 atoms, 75 k-points, bands at 1 k-point): 40 s on 16 vCPUs (AMD EPYC).", "HSE06 single point, 3 runs: from 45 s (8 atoms, 75 k-points) to 14 min (24 atoms, 9 k-points, cell with vacuum) on 16 vCPUs (AMD EPYC), summing to 19 min.", "HSE06 single point (48 atoms, 6 k-points, cell with vacuum): 4.4 h on 32 vCPUs (AMD EPYC).", "Together these used 154 vCPU-hours.", "These runs were for 3 cuts of its faces together."]}}